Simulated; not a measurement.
{"formula": "Y4GaTe2Se", "space_group": "P2/m", "property": "Bader charges", "method": {"name": "r²SCAN+rVV10, with Bader's analysis of the density", "program": "our DFT code", "known_error": "In our tests on over 100 crystals, our DFT code's and VASP's mean charges of an element differed by 0.01 e in the median, and by about 0.3 e at most, in perchlorates, where our DFT code's match a calculation with all the electrons."}, "notes": ["Sites are numbered by element in the order of the structure's list, and are given only where an element's atoms differ by 0.05 e or more.", "A Bader charge is not an oxidation state: in a salt it's usually smaller, and in an alloy it also counts how the atoms share the space.", "Our own script averages the atoms' charges, and gives any maximum of the density on a bond between two like atoms of a non-metal or metalloid to those atoms.", "Electrons between the atoms, as in an electride, count as an atom's unless the density has a maximum there.", "The values leave out spin–orbit coupling."], "structure": {"cell": {"a": 7.306, "b": 4.199, "c": 7.436, "beta": 108.89}, "sites": [["Y", "2m", 0.2489, 0, 0.777], ["Y", "2n", 0.2334, 0.5, 0.2232], ["Ga", "1a", 0, 0, 0], ["Te", "1f", 0, 0.5, 0.5], ["Te", "1g", 0.5, 0, 0.5], ["Se", "1e", 0.5, 0.5, 0]], "relaxed_in": "r²SCAN+rVV10", "starting_structure": "a calculated one from the Alexandria database"}, "values": {"mean_charges_e": {"Y": 1.67, "Ga": -2.19, "Te": -1.46, "Se": -1.59}, "charges_of_unlike_sites_e": {"Te1": -1.48, "Te2": -1.43}, "mean_basin_volumes_Å3": {"Y": 16.9, "Ga": 35.1, "Te": 40.2, "Se": 32.9}}, "ground_state": {"method": "r²SCAN+rVV10", "program": "our DFT code", "energy_above_hull_meV_per_atom": 5, "magnetic_order": "none"}, "run_times": {"this_property": ["Our DFT code, r²SCAN+rVV10 single point with Bader charges (8 atoms, 384 k-points): 14 s on 16 vCPUs (AMD EPYC)."]}}